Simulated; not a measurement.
{"formula": "Nd2AuP3", "space_group": "Pnma", "property": "relaxed structure and formation energy", "method": {"name": "r²SCAN", "program": "our DFT code", "known_error": "On compounds of trivalent lanthanides with 4f in the core in our tests, it missed measured volumes by 1.5% and five formation enthalpies by 0.1 eV per atom on average. Its competing phases and elements may have used any of our builds. Put on one zero, their energies agreed within 0.13 meV per atom in nine of ten, but about one magnetic run in fifty ended in another state."}, "notes": ["The values with spin–orbit coupling rest on a further run, with no atom moved. All the others leave it out. The coupling's change in the states at the Fermi level is from a coarse mesh of k-points, which in our tests left it up to 0.06 per eV per atom off.", "The hull is built from a list of measured and predicted phases of these elements, in the same method. Most of those were relaxed by a learned potential and then loosely by DFT, which in a few left the potential's cell as it was.", "The states at the Fermi level are averaged over about 0.1 eV.", "A label such as Nd1 counts that element's sites, in the structure's order.", "The formation energy is relative to double hcp Nd, fcc Au and black P (measured enthalpies usually start from red P or else from white P, which lies higher).", "Nd is calculated as trivalent, with its 4f electrons held in the core, so their moment and levels are left out. Its PAW file is pslibrary's, regenerated with an added f projector that was set by agreement with VASP.", "Holding 4f in the core leaves false steps in formation energy from one lanthanide to the next. The energy above the hull mostly cancels these steps. A frozen 4f shell overstates the lanthanides' contraction.", "Its values with spin–orbit coupling are our DFT code's without it, plus the changes that VASP finds in r²SCAN, since our DFT code can't add it with our PAW files that hold 4f electrons in the core."], "values": {"formation_energy_eV_per_atom": -1.193, "energy_above_hull_meV_per_atom": 54, "band_gap_eV": 0.0, "states_at_fermi_level_per_eV_per_atom": 0.09, "unenhanced_sommerfeld_coefficient_mJ_per_K2_per_mol_of_atoms": 0.21, "density_g_per_cm3": 7.28, "volume_Å3_per_atom": 21.99, "magnetic_order_without_4f_moments": "none", "formation_energy_with_spin_orbit_eV_per_atom": -1.188, "band_gap_with_spin_orbit_eV": 0.0, "states_at_fermi_level_with_spin_orbit_per_eV_per_atom": 0.09, "dimensions_of_bonding": 3, "is_polar": false, "nearest_neighbours_Å": {"P–P": 2.19, "Au–P": 2.45, "Nd–P": 2.92}, "neighbours": {"Nd1": "7 P at 2.92 to 3.10 Å and 2 Au at 3.29 Å [1 more P at 3.71 Å]", "Nd2": "6 P at 2.92 to 3.01 Å and 3 Au (1 at 3.27 and 2 at 3.42 Å) [NdP₆ octahedron, angles 78 to 113°; 2 more P at 3.67 Å]", "Au": "4 P (2 at 2.45, 1 at 2.48 and 1 at 2.92 Å) and 5 Nd (1 at 3.27, 2 at 3.29 and 2 at 3.42 Å)", "P1": "1 P at 2.19 Å and 5 Nd (2 at 2.94, 2 at 2.99 and 1 at 3.01 Å)", "P2": "1 P at 2.19 Å, 2 Au at 2.48 and 2.92 Å and 4 Nd (2 at 3.01 and 2 at 3.10 Å)", "P3": "2 Au at 2.45 Å (117° apart) and 4 Nd (3 at 2.92 and 1 at 2.93 Å)"}, "lowest_mixture_of_other_formulas": [{"formula": "NdP", "space_group": "Fm-3m", "share_of_atoms": 0.667, "formation_energy_eV_per_atom": -1.793, "structure_is_from": "the Materials Project"}, {"formula": "AuP", "space_group": "Imma", "share_of_atoms": 0.333, "formation_energy_eV_per_atom": -0.157, "structure_is_from": "Alexandria"}], "energy_above_that_mixture_meV_per_atom": 54}, "measured": ["Measured at an unlisted temperature, in space group P2_1/c: a = 4.161 Å, b = 7.689 Å, c = 16.471 Å and β = 104.06° (Eschen et al., Zeitschrift für anorganische und allgemeine Chemie, 2001; COD 1510257). The relaxed volume is 3.2% larger. The relaxed crystal is more symmetric than the measured one: its cell's shape differs by strains of up to 1.1%, and its atoms are displaced by up to 0.23 Å.", "Measured on Nd2P3Au (P21/c): volume 21.30 Å³/atom (diffraction)."], "structure": {"cell": {"a": 7.736, "b": 4.186, "c": 16.295}, "sites": [["Nd", "4c", 0.0938, 0.25, 0.2049], ["Nd", "4c", 0.234, 0.25, 0.4787], ["Au", "4c", 0.4988, 0.25, 0.8544], ["P", "4c", 0.0365, 0.25, 0.9052], ["P", "4c", 0.2024, 0.25, 0.7963], ["P", "4c", 0.3846, 0.25, 0.0903]], "relaxed_in": "r²SCAN", "before_relaxation": {"source": "a measured one from the Crystallography Open Database", "space_group": "P2_1/c", "cell": {"a": 4.161, "b": 7.689, "c": 16.471, "beta": 104.06}, "sites": [["Nd", "4e", 0.0582, 0.104, 0.2977], ["Nd", "4e", 0.2423, 0.7322, 0.4755], ["Au", "4e", 0.4105, 0.5198, 0.6556], ["P", "4e", 0.1545, 0.1156, 0.9135], ["P", "4e", 0.3189, 0.0337, 0.5926], ["P", "4e", 0.4946, 0.2052, 0.7003]]}}, "notes_on_the_results": {"notes": ["DFT reaches this structure both by itself and after a learned potential has taken the relaxation's first steps. No distortion of lower symmetry was looked for, except any that an order of spins or orbitals brings, so the crystal may be unstable against one.", "The crystal's relaxation began in space group P2_1/c with 24 atoms in the primitive cell, and ended within 0.03 Å of the higher symmetry of space group Pnma.", "Through its 7 P, Nd1 shares faces with 2 Nd, edges with 5 Nd and 4 Au, and corners with 7 Nd and 2 Au. Through its 6 P, Nd2 shares edges with 9 Nd and 1 Au, and corners with 3 Nd (Nd–P–Nd 161 to 163°) and 4 Au. Through its 4 P, Au shares edges with 5 Nd, and corners with 6 Nd and 4 Au (Au–P–Au 117 to 145°).", "No other structure of this formula was found to lie lower.", "The relaxed crystal is itself among the listed phases, one built by analogy.", "No lower state came from starting with parallel spins."]}, "run_times": {"relaxation_and_ground_state": ["The learned potential PET-OMat, first guess at the structure, which DFT may not use (24 atoms): 9 s on 4 vCPUs (AMD EPYC).", "Our DFT code, r²SCAN single point, 2 runs (24 atoms, 16 k-points, spin-polarised): 25 to 26 s each on 4 vCPUs (AMD EPYC).", "Our DFT code, r²SCAN single point, 4 runs (24 atoms): from 9 s (72 k-points, light settings) to 18 s (72 k-points, spin-polarised, light settings) on 16 vCPUs (AMD EPYC), summing to 55 s.", "Our DFT code, r²SCAN relaxation, 2 runs (24 atoms): 19 s (30 k-points, 7 steps) and 41 s (80 k-points, 9 steps) on 16 vCPUs (AMD EPYC).", "Our DFT code, r²SCAN single point with band energies (24 atoms, 100 k-points, bands at 114 k-points): 37 s on 16 vCPUs (AMD EPYC)."]}}